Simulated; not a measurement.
{"formula": "C10H18N8S2", "space_group": "C2/c", "property": "Bader charges", "method": {"name": "r²SCAN+rVV10, with Bader's analysis of the density", "program": "our DFT code", "known_error": "In our tests on over 100 crystals, our DFT code's and VASP's mean charges of an element differed by 0.01 e in the median, and by about 0.3 e at most, in perchlorates, where our DFT code's match a calculation with all the electrons."}, "notes": ["Sites are numbered by element in the order of the structure's list, and are given only where an element's atoms differ by 0.05 e or more.", "A Bader charge is not an oxidation state: in a salt it's usually smaller, and in an alloy it also counts how the atoms share the space.", "Our own script averages the atoms' charges, and gives any maximum of the density on a bond between two like atoms of a non-metal or metalloid to those atoms.", "The remaining notes are on the crystal's structure and ground state.", "In a crystal of molecules, the gap in r²SCAN+rVV10 was typically 35 to 45% narrower than by G₀W₀ in our tests."], "values": {"mean_charges_e": {"C": 0.22, "H": 0.05, "N": -0.45, "S": 0.22}, "charges_of_unlike_sites_e": {"C1": 0.02, "C2": -0.09, "C3": 0.04, "C4": 0.84, "C5": 0.32, "H1": 0.08, "H2": 0.01, "H3": 0.01, "H4": 0.0, "H5": 0.07, "H6": 0.01, "H7": 0.08, "H8": 0.08, "H9": 0.1, "N1": -0.1, "N2": -0.11, "N3": -0.7, "N4": -0.87}, "mean_basin_volumes_Å3": {"C": 8.3, "H": 6.4, "N": 13.0, "S": 26.3}}, "structure": {"cell": {"a": 17.876, "b": 9.517, "c": 9.305, "beta": 116.19}, "sites": [["C", "8f", -0.0013, 0.1235, 0.167], ["C", "8f", 0.0439, 0.2446, 0.5962], ["C", "8f", 0.0455, 0.2509, 0.4346], ["C", "8f", 0.1944, 0.3491, 0.7994], ["C", "8f", 0.2482, 0.4658, 0.5148], ["H", "8f", 0.0203, 0.2453, 0.9185], ["H", "8f", 0.0151, 0.348, 0.3747], ["H", "8f", 0.0329, 0.028, 0.3966], ["H", "8f", 0.0623, 0.1196, 0.1782], ["H", "8f", 0.0754, 0.1517, 0.665], ["H", "8f", 0.11, 0.2546, 0.4511], ["H", "8f", 0.1943, 0.0399, 0.3749], ["H", "8f", 0.1959, 0.486, 0.5423], ["H", "8f", 0.2387, 0.3688, 0.4467], ["N", "8f", 0.1715, 0.1442, 0.048], ["N", "8f", 0.1882, 0.2464, 0.1486], ["N", "8f", 0.2291, 0.2454, 0.7538], ["N", "8f", 0.2448, 0.0825, 0.078], ["S", "8f", 0.0909, 0.3965, 0.7228]], "relaxed_in": "r²SCAN+rVV10", "starting_structure": "a measured one from the Crystallography Open Database"}, "ground_state": {"method": "r²SCAN+rVV10", "program": "our DFT code", "energy_above_hull_meV_per_atom": 247, "magnetic_order": "none"}, "notes_on_the_results": {"notes": ["The remaining notes are on the crystal's structure and ground state.", "Its volume ends 8% smaller than in the measured structure from which it began. The calculation leaves out thermal and zero-point expansion."]}, "run_times": {"this_property": ["Our DFT code, r²SCAN+rVV10 single point with Bader charges (76 atoms, 60 k-points): 26 s on 16 vCPUs (AMD EPYC)."]}}